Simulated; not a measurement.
{"formula": "MgAu8Sn2", "space_group": "Immm", "property": "orbital make-up of the electronic states", "method": {"name": "r²SCAN, with Löwdin's projections of the states", "program": "our DFT code", "known_error": "In our tests on 61 crystals, our DFT code and VASP agreed within 0.05 eV on a centre and 1 point on a share nine times in ten, but another choice of orbitals often changes a share by 10 to 60% of itself, and typically moves a centre by 0.1 eV, or by 0.3 for an early metal's d and 0.7 for a metal's p."}, "notes": ["Our DFT code projects the states on free atoms' orbitals, made orthogonal by Löwdin's method, and our own script averages over energy, so counts and shares are approximate.", "A shell's centre is the mean energy of the middle 80% of its filled states, over all its element's atoms, and its marks are the means around their 10% and 90% points. Its count includes its share of the bonds, so a formally empty shell has one too.", "Energies are from the Fermi level, and states are counted down to −12 eV, or −17 for Sn 5s and Sn 5p. A shell may have gaps between its marks, so its centre is a mean and needn't be a level. Weight in a distant band can pull a mark far out, and the centre too.", "Densities of states are of both spins, and are converged to about 5%, except beside narrow peaks and in dips. Those at the Fermi level are averaged over about 0.1 eV, so beside a steep edge they take in its tail.", "These states are calculated without spin–orbit coupling, which would split Au 5d and Sn 5p."], "caution": "Some of these results are doubtful; see the notes after them.", "values": {"filled_shells": {"Au 5d": {"electrons_per_atom": 9.7, "centre_eV": -4.7, "lower_mark_eV": -6.4, "upper_mark_eV": -2.9}, "Sn 5s": {"electrons_per_atom": 1.7, "centre_eV": -7.12, "lower_mark_eV": -9.9, "upper_mark_eV": -1.3}, "Sn 5p": {"electrons_per_atom": 2.7, "centre_eV": -3.91, "lower_mark_eV": -7.3, "upper_mark_eV": -0.6}}, "states_at_the_fermi_level_per_eV_per_atom": 0.28, "mean_states_per_eV_per_atom_in_ranges_from_the_fermi_level": {"−1.5 to 0 eV": 0.33, "−0.3 to 0 eV": 0.29, "0 to 0.3 eV": 0.3, "0 to 1.5 eV": 0.31}, "shares_at_the_fermi_level_percent": {"Sn 5p": 30, "Au 5d": 20, "Sn 5s": 5, "the rest": 46}, "states_at_the_fermi_level_per_eV_per_atom_of_its_element": {"Au 5d": 0.077, "Sn 5s": 0.081, "Sn 5p": 0.46}}, "structure": {"cell": {"a": 4.07, "b": 8.527, "c": 12.214}, "sites": [["Mg", "2a", 0, 0, 0], ["Au", "4h", 0, 0.2638, 0.5], ["Au", "4j", 0.5, 0, 0.1716], ["Au", "8l", 0, 0.2496, 0.1616], ["Sn", "4i", 0, 0, 0.3522]], "relaxed_in": "r²SCAN", "starting_structure": "a calculated one from the Alexandria database"}, "ground_state": {"method": "r²SCAN", "program": "our DFT code", "energy_above_hull_meV_per_atom": 43, "magnetic_order": "none"}, "notes_on_the_results": {"notes": ["Within 1.5 eV of the Fermi level the density of states, per eV and atom and averaged over about 0.1 eV, is highest (0.40) at −0.75 eV. Within 1.5 eV of the Fermi level it is lowest (0.28) at −0.10 eV.", "The rest of the states lies in shells that aren't named, such as most elements' outer s, or in no orbital, as between the atoms. At the Fermi level it is so large that the named shells are a poor description. Most metals' empty p shells aren't projected on, so their neighbours' counts and shares take in part of that weight."]}, "run_times": {"this_property": ["Our DFT code, r²SCAN single point with density of states (11 atoms, 10×10×10 k-mesh, 18×18×18 k-mesh for the density of states): 1.7 min on 16 vCPUs (AMD EPYC)."]}}